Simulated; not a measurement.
{"formula": "Ca2InGa2", "space_group": "Cmmm", "property": "Bader charges", "method": {"name": "r²SCAN, with Bader's analysis of the density", "program": "our DFT code", "known_error": "In our tests on over 100 crystals, our DFT code's and VASP's mean charges of an element differed by 0.01 e in the median, and by about 0.3 e at most, in perchlorates, where our DFT code's match a calculation with all the electrons."}, "notes": ["A Bader charge is not an oxidation state: in a salt it's usually smaller, and in an alloy it also counts how the atoms share the space.", "Our own script averages the atoms' charges, and gives any maximum of the density on a bond between two like atoms of a non-metal or metalloid to those atoms.", "Electrons between the atoms, as in an electride, count as an atom's unless the density has a maximum there."], "structure": {"cell": {"a": 4.304, "b": 14.963, "c": 3.785}, "sites": [["Ca", "4i", 0, 0.1224, 0], ["In", "2c", 0.5, 0, 0.5], ["Ga", "4j", 0, 0.2943, 0.5]], "relaxed_in": "r²SCAN", "starting_structure": "a calculated one from the Alexandria database"}, "values": {"mean_charges_e": {"Ca": 1.33, "In": -1.02, "Ga": -0.82}, "mean_basin_volumes_Å3": {"Ca": 14.9, "In": 38.7, "Ga": 26.6}}, "ground_state": {"method": "r²SCAN", "program": "our DFT code", "energy_above_hull_meV_per_atom": 70, "magnetic_order": "none"}, "run_times": {"this_property": ["Our DFT code, r²SCAN single point with Bader charges (5 atoms, 792 k-points): 17 s on 4 vCPUs (Intel Xeon)."]}}